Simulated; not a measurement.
{"formula": "CeAl2", "space_group": "Fd-3m", "property": "relaxed structure and ground state", "method": {"name": "RPBE", "program": "dft", "in_general": "The crystal is relaxed with density functional theory in a plane-wave PAW code, using RPBE, a GGA functional, with spin. DFT starts from a learned potential's guess (PET-MAD or PET-OMat) where that lies near the starting structure, and from the starting structure too where the guess goes far. A few collinear magnetic orders are tried wherever a moment survives, and the relaxation keeps the starting symmetry unless such an order lowers it. All this is at 0 K, for perfectly ordered crystals, without zero-point energy, spin–orbit coupling, a Hubbard U or long-range dispersion forces."}, "notes": ["Ce's 4f electrons are in the valence. Functionals often place such levels poorly, and we haven't tested RPBE on them."], "structure": {"origin_choice": 2, "cell": {"a": 8.026}, "sites": [["Ce", "8a", 0.125, 0.125, 0.125], ["Al", "16d", 0.5, 0.5, 0.5]], "relaxed_in": "RPBE", "starting_structure": "a measured one from the Crystallography Open Database", "before_relaxation": {"space_group": "Fd-3m", "origin_choice": 2, "cell": {"a": 8.05}, "sites": [["Ce", "8a", 0.125, 0.125, 0.125], ["Al", "16d", 0.5, 0.5, 0.5]]}}, "values": {"volume_Å3_per_atom": 21.54, "density_g_per_cm3": 4.99, "formation_energy_eV_per_atom": -0.474, "band_gap_eV": 0.0, "magnetic_order": "ferromagnetic", "net_spin_moment_μB_per_formula_unit": 0.97, "largest_atomic_spin_moment_μB": 0.8}, "measured": ["Measured at an unlisted temperature: a = 8.050 Å (Lees and Coles, Journal of Magnetism and Magnetic Materials 116, 386, 1992; COD 1540243). The relaxed volume is 0.9% smaller."], "notes_on_the_results": {"notes": ["Relaxed CeAl₂: space group Fd-3m, 6 atoms in the primitive cell, 21.54 Å³ per atom, 4.99 g/cm³", "Neighbours: Ce has 12 Al at 3.33 Å and 4 Ce at 3.48 Å. Al has 6 Al at 2.84 Å and 6 Ce at 3.33 Å [icosahedron].", "Formation energy: −0.474 eV per atom, from fcc Ce (space group Fm-3m) and fcc Al (space group Fm-3m).", "Magnetism: ferromagnetic, with a net moment of 0.97 μB per formula unit (μ₀M = 0.175 T). The moments within atomic spheres, whose radii are about 0.4 of each atom's shortest bond and so grow with it, are Ce 0.80 μB.", "This is the lowest state found from seven collinear starts. On the structure relaxed from parallel spins, rougher runs with fewer k-points give the states these energies in meV per Ce, by the share of Ce–Ce pairs that are opposed: parallel, 0; half at 3.48 Å and half at 6.65 Å (0.6 μB on Ce), +13.7; 1/4 at 3.48 Å and 3/4 at 6.65 Å, +14.0; 1/4 at 3.48 Å and 7/12 at 6.65 Å, +15.2. With each relaxed and with the full k-points, the best other state lies 13.6 meV per Ce higher. The list leaves out further states, from +21 up.", "Band gap (RPBE): none, so it is a metal. The density of states at the Fermi level, averaged over about 0.1 eV, is 2.20 per eV per atom. Its spin polarisation is 65%, in favour of the majority spin."]}, "run_times": {"this_calculation": ["RPBE single point, 11 runs: from 4 s (6 atoms, 6×6×6 k-mesh, light settings) to 62 s (12 atoms, 108 k-points, spin-polarised, light settings) on 4 vCPUs (Intel Xeon), summing to 4.3 min.", "RPBE single point, 2 runs (spin-polarised): 50 s (24 atoms, 108 k-points, light settings) and 82 s (12 atoms, 432 k-points) on 16 vCPUs (Intel Xeon).", "RPBE relaxation (6 atoms, 7×7×7 k-mesh, spin-polarised, 5 steps): 41 s on 4 vCPUs (Intel Xeon).", "RPBE relaxation (12 atoms, 432 k-points, spin-polarised, 5 steps): 99 s on 16 vCPUs (AMD EPYC).", "RPBE single point with band energies (6 atoms, 864 k-points, bands at 72 k-points, spin-polarised): 38 s on 4 vCPUs (Intel Xeon).", "Together these used 84 vCPU-minutes."]}}